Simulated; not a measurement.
{"formula": "NiRh4Pt3", "space_group": "I4/mmm", "property": "magnetocrystalline anisotropy and orbital moments", "method": {"name": "r²SCAN with spin–orbit coupling, in the projected form, by second variation, summed by tetrahedra, without the spins' canting", "program": "dft", "known_error": "On 20 ferromagnetic metals in our tests, given their measured structures and orders, it had the measured easy direction for 16 and the anisotropy constant within a factor of two for 10, but another order can reverse its sign. r²SCAN has no unique form for spins that can tilt. On 60 random magnets with small cells, in the DFT code but with smearing, older PAW data and coarser k-meshes, the spin–orbit part in its multicollinear form, which we trust less, differed from the projected form's by a median of 21%, and had the other sign for 6."}, "notes": ["The anisotropy field is 2K/M, the magnetic hardness is √(K/μ₀M²), and the bound on the energy product is for a coercivity as large as that field.", "With so heavy an element, second variation can be a third off a self-consistent result.", "The anisotropy is for 0 K, and includes the dipolar energy. We haven't tested the orbital moments against measurements.", "An element's sites are numbered as they come in the structure.", "The remaining notes are on the crystal's structure and ground state.", "r²SCAN can give a metal moments that are too large, or that the real one lacks, and can choose the wrong order."], "values": {"anisotropy_constant_MJ_per_m3": 1.44, "anisotropy_energy_meV_per_magnetic_atom": 1.0, "easy_axis": "c", "direction_is_clear_of_the_k_point_error": true, "anisotropy_field_T": 8.4, "magnetic_hardness_parameter": 3.12, "bound_on_the_energy_product_kJ_per_m3": 37, "spin_magnetisation_T": 0.43, "orbital_moments_μB": {"spins along c": {"Ni": 0.039, "Rh": 0.051, "Pt1": 0.066, "Pt2": 0.039}, "spins along a": {"Ni": 0.051, "Rh": 0.05, "Pt1": 0.032, "Pt2": 0.052}}}, "structure": {"cell": {"a": 3.819, "c": 15.411}, "sites": [["Ni", "2a", 0, 0, 0], ["Rh", "8g", 0, 0.5, 0.1212], ["Pt", "2b", 0, 0, 0.5], ["Pt", "4e", 0, 0, 0.2507]], "relaxed_in": "r²SCAN", "starting_structure": "a calculated one from the Alexandria database"}, "ground_state": {"method": "r²SCAN", "program": "dft", "energy_above_hull_meV_per_atom": 33, "magnetic_order": "ferromagnetic"}, "notes_on_the_results": {"notes": ["Spin–orbit coupling is added to the collinear state by second variation. In r²SCAN the spin moments within atomic spheres are Ni 1.13, Rh 0.57, Pt1 0.25, Pt2 0.32 μB. The magnetic atoms are taken to be those of Ni.", "The easy axis is c. Spins at right angles to it, along a, cost 1.01 meV per magnetic atom more, so K = 1.44 MJ/m³, to within about 0.06 from the k-points and how they are summed.", "In meV per magnetic atom, the energy along a less that along c is made of +1.06 from spin–orbit coupling in second variation with smearing, −0.06 from removing the smearing and +0.00 from the dipolar fields between the atoms (without a sample's shape). Half the change in each element's spin–orbit energy is Ni −0.44, Rh +0.22, Pt +0.69. That splits what two elements cause together equally between them, and would add up to the first part if second order were exact. Here the shares add up to +0.48, which is far from it, so they are at best a rough guide to which element causes the anisotropy.", "Orbital moments are means over a site's atoms, projected on orthogonalised (Löwdin) atomic orbitals, in second variation, and positive where parallel to the atom's spin.", "The dipolar part is summed over the spin density of the run without spin–orbit coupling. It leaves out each atom's field on itself, taking an atom to be all the points that lie nearest to it.", "In its projected form, r²SCAN sees the spin density only along the direction that is being tested, so a tilt of the spins away from that direction has no exchange field. Symmetry lets the spins cant when they lie along some of these directions. The projected form leaves out the energy of that canting, which can exceed the whole anisotropy, and reverse its sign.", "By the DFT code's own check, second variation's spin–orbit part may be off even in sign, through terms of higher order in the coupling or too coarse a k-mesh.", "The finest k-mesh has 4,096 points. The directions' energies are summed on it by tetrahedra, which have no smearing but converge more slowly with the k-mesh. The density, the spin and orbital moments and the elements' shares have a Gaussian smearing of 0.1 eV. The PAW data and the cutoff, of 627 eV, are the defaults of the DFT code."]}, "run_times": {"this_property": ["r²SCAN single point (8 atoms, 512 k-points, spin-polarised): 36 s on 4 vCPUs (Intel Xeon).", "NumPy and SciPy, dipolar sum over the spin density: 5 s on 4 vCPUs (Intel Xeon).", "r²SCAN single point with force-theorem magnetic anisotropy, continued from the converged state, 2 runs (8 atoms, 512 k-points, spin-polarised): 1.7 min and 4.4 min (4,096-point k-mesh for the non-self-consistent bands) on 4 vCPUs (Intel Xeon).", "Together these used 27 vCPU-minutes."]}}